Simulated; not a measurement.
{"material": "TaNi₃ on c-BN(001)", "family": "contacts to nitride semiconductors", "design": {"semiconductor": "c-BN", "face": "(001)", "contact": "TaNi3"}, "name": "TaNi₃ on c-BN(001)", "semiconductor": "c-BN", "semiconductor_face": "(001)", "contact": "TaNi3", "contact_structure": "relaxed from COD 1522612", "contact_space_group": "I4/mmm", "spin": "none, so any magnetic order is left out", "terminating_element": null, "segregated_element": null, "method": "Periodic cells of alternating semiconductor and contact, each with two interfaces and its own orientation of the contact, which takes the strain. The learned potential PET-MAD chose each cell's endings and arrangement. Our DFT code then relaxed all but the semiconductor's middle in r²SCAN (PAW, 480 eV). A barrier joins r²SCAN's Fermi level to the bulk's HSE06 band edges through the electrostatic potential in that middle, with spin–orbit coupling in the valence edge. It and the interface energy are means of the cell's two interfaces. The interface energy is against the bulk semiconductor and the strained contact, whose strain energy is the learned potential's, at the chemical potentials given, which are in the middle of any range that is left free, and against the pure element for any added atoms. That with no reservoir has each cell at the potentials that favour it least, of those that the two crystals allow. A relaxation has settled once its forces are under 0.12 eV/Å and the next step promises under 0.03 eV, or once they are under 0.35 eV/Å and two steps have gained under 0.03 eV.", "check_against_measurements": {"summary": "This method failed its comparison with measurements on such contacts. Against published electron barriers of 13 contacts on GaN and AlN, it was 1.16 eV off (root mean square), though studies of n-type and p-type layers differ by more than that among themselves. Within one study, the difference between two contacts was 1.00 eV off, which is worse than the 0.42 eV of predicting none. AlGaN₂, BN, most compounds and interface energies are unchecked. That comparison came before the search was made to favour stoichiometric faces, and a rerun of most of its cases was still worse than predicting none. The calculated gaps of GaN and AlN are 3.15 and 5.61 eV, against a measured 3.43 (Liu et al., MRS Proceedings) and 6.02 (Physical Review B 82, 075208, 2010). So these values are this method's, and aren't known to be a real contact's.", "properties": {}}, "notes": ["every interface is clean and at 0 K; the search lets the outer 3 to 4 Å of each crystal mix, which for a reactive metal can take up most or all of the contact, as that may be only 11 Å thick", "the search is short and can miss the lowest arrangement, and the barriers have no image lowering or band bending", "the k-mesh is shifted to leave out the zone's centre, so states at a band's very edge aren't sampled; a negative barrier means that the Fermi level lies in the band, and its size is rough", "VASP supplied the band edges' small steps from the k-mesh to the true extrema, and the spin–orbit shift", "in choosing the cells, any more or less N than a stoichiometric face has was priced at whichever end of the semiconductor's range of chemical potentials favours it least"], "electron_barrier_eV": 3.63, "hole_barrier_eV": 2.15, "hse06_band_gap_eV": 5.78, "interface_energy_J_per_m2": 3.94, "interface_energy_with_no_reservoir_J_per_m2": 4.14, "values_are": "means over the cells", "cells_without_a_result": 0, "barrier_standard_error_eV": 0.19, "barrier_standard_error_is": "from these cells' scatter", "chemical_potentials_against_the_elements_eV": {"B": -1.32, "N": -1.32, "Ta": -0.68, "Ni": -0.23}, "cells": [{"contact_face": "(001)", "contact_strains_percent": [0.4, 0.4], "area_angstrom2": 26.1, "formula": "B38N38Ni20Ta8", "electron_barrier_eV": 3.82, "hole_barrier_eV": 1.96, "interface_energy_J_per_m2": 3.86, "k_mesh": [6, 6, 1], "largest_force_eV_per_angstrom": 0.306, "relaxation_settled": true, "thickest_mixed_layer_angstrom": 0.0, "contact_atoms": 28, "contact_atoms_over_3.6_angstrom_from_the_semiconductors": 18, "structure_from_the_learned_potential": {"lattice_angstrom": [[5.11, 0.0, 0.0], [0.0, 5.11, 0.0], [0.487, 2.558, 30.947]], "species": ["Ni", "Ni", "Ni", "Ni", "Ni", "Ni", "Ta", "Ta", "B", "B", "N", "N", "N", "N", "B", "B", "B", "B", "N", "N", "N", "N", "B", "B", "B", "B", "N", "N", "N", "N", "B", "B", "B", "B", "N", "N", "N", "N", "B", "B", "B", "B", "N", "N", "N", "N", "B", "B", "B", "B", "N", "N", "N", "N", "B", "B", "B", "B", "N", "N", "N", "N", "B", "B", "B", "B", "N", "N", "N", "N", "B", "B", "B", "B", "N", "N", "N", "N", "B", "B", "B", "B", "N", "N", "Ni", "Ta", "Ta", "Ni", "Ni", "Ni", "Ni", "Ni", "Ni", "Ni", "Ta", "Ta", "Ni", "Ni", "Ni", "Ni", "Ni", "Ni", "Ta", "Ta"], "cartesian_positions_angstrom": [[1.269, 3.822, -10.403], [3.828, 1.268, -10.405], [3.829, 3.824, -10.404], [1.269, 1.269, -10.403], [-0.006, 5.099, -8.898], [2.551, 2.544, -8.899], [2.551, 5.099, -8.225], [-0.004, 2.544, -8.224], [-0.006, -0.001, -7.054], [2.55, 2.554, -7.055], [2.555, 3.819, -6.314], [-0.001, 3.844, -6.314], [5.109, 1.265, -6.315], [2.555, 1.289, -6.314], [3.834, 3.831, -5.416], [3.833, 1.276, -5.416], [1.278, 1.276, -5.418], [1.277, 3.831, -5.418], [3.835, 2.553, -4.508], [3.83, -0.001, -4.508], [1.275, 2.553, -4.511], [1.279, -0.002, -4.511], [2.555, 2.555, -3.61], [2.554, 0.0, -3.609], [5.112, 2.555, -3.609], [5.112, 0.0, -3.61], [2.555, 3.832, -2.71], [2.555, 1.278, -2.71], [5.11, 3.832, -2.71], [5.11, 1.278, -2.71], [3.832, 1.278, -1.807], [3.832, 3.832, -1.807], [1.278, 1.278, -1.807], [1.278, 3.832, -1.807], [3.832, 2.555, -0.903], [3.832, 5.11, -0.903], [1.278, 2.555, -0.903], [1.278, 5.11, -0.903], [0.0, 0.0, 0.0], [0.0, 2.555, 0.0], [2.555, 0.0, 0.0], [2.555, 2.555, 0.0], [0.0, 1.278, 0.903], [0.0, 3.832, 0.903], [2.555, 1.278, 0.903], [2.555, 3.832, 0.903], [1.278, 3.832, 1.807], [1.278, 1.278, 1.807], [3.832, 3.832, 1.807], [3.832, 1.278, 1.807], [1.278, 5.11, 2.71], [1.278, 2.555, 2.71], [3.832, 5.11, 2.71], [3.832, 2.555, 2.71], [2.557, 2.554, 3.606], [2.557, 0.001, 3.606], [-0.001, 2.559, 3.611], [-0.001, 0.002, 3.609], [2.557, 1.276, 4.506], [2.558, 3.834, 4.503], [-0.0, 3.838, 4.514], [5.11, 1.277, 4.512], [1.287, 3.835, 5.407], [1.285, 1.274, 5.407], [3.828, 1.275, 5.416], [3.827, 3.841, 5.415], [1.286, 2.554, 6.298], [3.824, 2.559, 6.309], [1.29, 5.109, 6.313], [3.827, 0.002, 6.335], [0.004, 2.556, 7.171], [0.024, 5.109, 7.21], [2.552, 2.558, 7.212], [2.54, 5.114, 7.248], [0.015, 1.294, 8.076], [0.018, 3.816, 8.079], [2.544, 3.821, 8.149], [2.542, 1.295, 8.15], [1.246, 1.515, 9.002], [1.25, 3.6, 9.006], [3.868, 1.298, 9.02], [3.871, 3.818, 9.02], [3.944, 5.113, 9.802], [3.99, 2.558, 9.894], [0.636, 5.106, 10.74], [0.655, 2.552, 11.092], [2.915, 5.109, 11.464], [3.108, 2.556, 11.571], [4.376, 1.267, 13.181], [4.376, 3.839, 13.182], [1.702, 1.305, 13.214], [1.702, 3.798, 13.217], [3.036, 5.107, 14.996], [0.479, 2.552, 15.065], [3.055, 2.551, 14.987], [0.471, 5.107, 15.073], [4.301, 1.277, 16.879], [1.774, 3.822, 16.872], [1.773, 1.279, 16.872], [4.301, 3.823, 16.878], [3.038, 2.55, 18.738], [0.482, 5.105, 18.723], [3.035, 5.104, 18.712], [0.485, 2.55, 18.702]]}, "structure_relaxed_in_r2scan": {"lattice_angstrom": [[5.11, 0.0, 0.0], [0.0, 5.11, 0.0], [0.458, 2.558, 30.955]], "species": ["Ni", "Ni", "Ni", "Ni", "Ni", "Ni", "Ta", "Ta", "B", "B", "N", "N", "N", "N", "B", "B", "B", "B", "N", "N", "N", "N", "B", "B", "B", "B", "N", "N", "N", "N", "B", "B", "B", "B", "N", "N", "N", "N", "B", "B", "B", "B", "N", "N", "N", "N", "B", "B", "B", "B", "N", "N", "N", "N", "B", "B", "B", "B", "N", "N", "N", "N", "B", "B", "B", "B", "N", "N", "N", "N", "B", "B", "B", "B", "N", "N", "N", "N", "B", "B", "B", "B", "N", "N", "Ni", "Ta", "Ta", "Ni", "Ni", "Ni", "Ni", "Ni", "Ni", "Ni", "Ta", "Ta", "Ni", "Ni", "Ni", "Ni", "Ni", "Ni", "Ta", "Ta"], "cartesian_positions_angstrom": [[1.272, 3.831, -10.414], [3.833, 1.274, -10.412], [3.833, 3.83, -10.412], [1.272, 1.274, -10.414], [-0.001, 5.107, -8.863], [2.551, 2.552, -8.867], [2.555, 5.106, -8.243], [-0.002, 2.551, -8.244], [0.0, -0.001, -7.028], [2.555, 2.554, -7.03], [2.555, 3.816, -6.319], [-0.001, 3.846, -6.318], [5.109, 1.261, -6.318], [2.554, 1.291, -6.319], [3.831, 3.833, -5.421], [3.832, 1.278, -5.421], [1.277, 1.277, -5.421], [1.277, 3.832, -5.422], [3.833, 2.556, -4.518], [3.83, 0.001, -4.518], [1.276, 2.555, -4.518], [1.278, -0.0, -4.519], [2.555, 2.555, -3.612], [2.554, -0.0, -3.614], [5.11, 2.555, -3.614], [5.11, -0.0, -3.612], [2.555, 3.832, -2.71], [2.555, 1.278, -2.71], [5.11, 3.832, -2.71], [5.11, 1.278, -2.71], [3.832, 1.278, -1.807], [3.832, 3.832, -1.807], [1.278, 1.278, -1.807], [1.278, 3.832, -1.807], [3.832, 2.555, -0.903], [3.832, 5.11, -0.903], [1.278, 2.555, -0.903], [1.278, 5.11, -0.903], [0.0, 0.0, 0.0], [0.0, 2.555, 0.0], [2.555, 0.0, 0.0], [2.555, 2.555, 0.0], [0.0, 1.278, 0.903], [0.0, 3.832, 0.903], [2.555, 1.278, 0.903], [2.555, 3.832, 0.903], [1.278, 3.832, 1.807], [1.278, 1.278, 1.807], [3.832, 3.832, 1.807], [3.832, 1.278, 1.807], [1.278, 5.11, 2.71], [1.278, 2.555, 2.71], [3.832, 5.11, 2.71], [3.832, 2.555, 2.71], [2.557, 2.555, 3.616], [2.556, -0.001, 3.611], [0.0, 2.555, 3.613], [0.002, -0.0, 3.615], [2.56, 1.273, 4.512], [2.56, 3.836, 4.513], [0.001, 3.832, 4.515], [5.109, 1.278, 4.513], [1.286, 3.835, 5.415], [1.283, 1.274, 5.415], [3.833, 1.273, 5.424], [3.832, 3.837, 5.426], [1.292, 2.555, 6.306], [3.83, 2.554, 6.317], [1.279, 5.108, 6.321], [3.838, 0.002, 6.338], [0.008, 2.555, 7.193], [0.022, 5.112, 7.231], [2.564, 2.554, 7.222], [2.541, 5.11, 7.25], [0.028, 1.288, 8.107], [0.023, 3.824, 8.106], [2.544, 3.819, 8.16], [2.548, 1.29, 8.16], [1.266, 1.492, 9.008], [1.262, 3.621, 9.008], [3.87, 1.293, 9.035], [3.867, 3.819, 9.036], [3.952, 5.111, 9.838], [3.956, 2.555, 9.924], [0.653, 5.111, 10.832], [0.637, 2.556, 11.057], [2.985, 5.11, 11.516], [3.094, 2.556, 11.583], [4.334, 1.289, 13.233], [4.334, 3.822, 13.233], [1.648, 1.304, 13.194], [1.648, 3.807, 13.194], [3.004, 5.11, 15.012], [0.444, 2.555, 15.082], [2.993, 2.555, 14.991], [0.454, 5.11, 15.067], [4.268, 1.28, 16.877], [1.739, 3.831, 16.881], [1.739, 1.279, 16.881], [4.268, 3.83, 16.877], [3.008, 2.555, 18.755], [0.455, 5.11, 18.739], [3.012, 5.11, 18.717], [0.45, 2.555, 18.7]]}}, {"contact_face": "(110)", "contact_strains_percent": [3.4, 0.4], "area_angstrom2": 39.2, "formula": "B57N57Ni27Ta10", "electron_barrier_eV": 3.44, "hole_barrier_eV": 2.34, "interface_energy_J_per_m2": 4.01, "rough_electron_barriers_at_the_semiconductors_upper_and_lower_faces_from_the_field_in_its_middle_eV": [3.26, 3.61], "k_mesh": [6, 4, 1], "largest_force_eV_per_angstrom": 0.297, "relaxation_settled": true, "thickest_mixed_layer_angstrom": 0.0, "contact_atoms": 37, "contact_atoms_over_3.6_angstrom_from_the_semiconductors": 20, "structure_from_the_learned_potential": {"lattice_angstrom": [[5.11, 0.0, 0.0], [0.0, 7.665, 0.0], [0.417, -2.082, 29.343]], "species": ["Ta", "Ni", "Ni", "Ta", "Ni", "Ni", "Ni", "Ni", "Ta", "Ta", "Ni", "B", "B", "B", "N", "N", "N", "N", "N", "N", "B", "B", "B", "B", "B", "B", "N", "N", "N", "N", "N", "N", "B", "B", "B", "B", "B", "B", "N", "N", "N", "N", "N", "N", "B", "B", "B", "B", "B", "B", "N", "N", "N", "N", "N", "N", "B", "B", "B", "B", "B", "B", "N", "N", "N", "N", "N", "N", "B", "B", "B", "B", "B", "B", "N", "N", "N", "N", "N", "N", "B", "B", "B", "B", "B", "B", "N", "N", "N", "N", "N", "N", "B", "B", "B", "B", "B", "B", "N", "N", "N", "N", "N", "N", "B", "B", "B", "B", "B", "B", "N", "N", "N", "N", "N", "N", "B", "B", "B", "B", "B", "B", "N", "N", "N", "Ni", "Ni", "Ni", "Ni", "Ta", "Ta", "Ni", "Ni", "Ni", "Ni", "Ta", "Ta", "Ni", "Ni", "Ni", "Ni", "Ni", "Ni", "Ta", "Ta", "Ni", "Ni", "Ni", "Ni", "Ni", "Ni"], "cartesian_positions_angstrom": [[-0.003, 2.956, -10.38], [2.552, 3.073, -10.357], [-0.002, 6.717, -10.299], [2.553, 6.684, -10.229], [3.75, 1.05, -9.253], [1.363, 1.051, -9.247], [3.857, 4.874, -8.863], [1.252, 4.871, -8.862], [2.558, 2.736, -7.907], [5.11, 7.407, -7.862], [0.0, 2.58, -7.749], [2.546, 0.099, -7.314], [2.553, 5.128, -7.233], [-0.0, 5.025, -7.179], [2.556, 6.416, -6.416], [5.109, 1.208, -6.351], [2.552, 1.264, -6.338], [-0.002, 3.852, -6.282], [2.556, 3.952, -6.248], [-0.003, 6.246, -6.229], [3.843, 1.28, -5.465], [1.264, 1.279, -5.462], [3.83, 6.376, -5.39], [1.275, 3.852, -5.39], [1.28, 6.364, -5.396], [3.834, 3.842, -5.385], [1.276, 7.652, -4.527], [3.833, 7.664, -4.518], [3.832, 2.546, -4.515], [1.277, 2.554, -4.523], [3.824, 5.119, -4.489], [1.29, 5.12, -4.479], [2.553, 0.004, -3.61], [2.552, 2.547, -3.611], [2.561, 5.108, -3.592], [5.114, 0.006, -3.609], [5.113, 2.552, -3.611], [5.109, 5.114, -3.6], [2.555, 1.278, -2.71], [2.555, 3.832, -2.71], [2.555, 6.387, -2.71], [5.11, 1.278, -2.71], [5.11, 3.832, -2.71], [5.11, 6.387, -2.71], [3.832, 6.387, -1.807], [3.832, 1.278, -1.807], [3.832, 3.832, -1.807], [1.278, 6.387, -1.807], [1.278, 1.278, -1.807], [1.278, 3.832, -1.807], [3.832, 7.665, -0.903], [3.832, 2.555, -0.903], [3.832, 5.11, -0.903], [1.278, 7.665, -0.903], [1.278, 2.555, -0.903], [1.278, 5.11, -0.903], [0.0, 5.11, 0.0], [0.0, 0.0, 0.0], [0.0, 2.555, 0.0], [2.555, 5.11, 0.0], [2.555, 0.0, 0.0], [2.555, 2.555, 0.0], [0.0, 6.387, 0.903], [0.0, 1.278, 0.903], [0.0, 3.832, 0.903], [2.555, 6.387, 0.903], [2.555, 1.278, 0.903], [2.555, 3.832, 0.903], [1.278, 3.832, 1.807], [1.278, 6.387, 1.807], [1.278, 1.278, 1.807], [3.832, 3.832, 1.807], [3.832, 6.387, 1.807], [3.832, 1.278, 1.807], [1.278, 5.11, 2.71], [1.278, 7.665, 2.71], [1.278, 2.555, 2.71], [3.832, 5.11, 2.71], [3.832, 7.665, 2.71], [3.832, 2.555, 2.71], [2.555, 2.553, 3.602], [2.557, 5.109, 3.605], [2.555, 0.002, 3.604], [0.001, 2.554, 3.605], [-0.001, 5.106, 3.604], [0.002, 0.001, 3.605], [2.552, 3.829, 4.505], [5.106, 3.829, 4.51], [-0.005, 1.277, 4.508], [2.55, 6.389, 4.506], [2.552, 1.278, 4.505], [5.105, 6.386, 4.504], [1.273, 6.398, 5.398], [1.278, 3.831, 5.398], [3.827, 3.825, 5.403], [3.828, 1.279, 5.407], [3.829, 6.391, 5.401], [1.276, 1.287, 5.398], [1.288, 5.112, 6.293], [3.838, 5.106, 6.297], [3.828, 0.004, 6.308], [1.273, 0.016, 6.302], [3.826, 2.55, 6.314], [1.276, 2.557, 6.303], [0.015, 5.109, 7.174], [2.562, 5.114, 7.184], [5.109, 7.668, 7.193], [0.003, 2.554, 7.196], [2.548, 0.002, 7.202], [2.543, 2.543, 7.212], [0.013, 6.386, 8.073], [0.012, 3.819, 8.096], [2.563, 6.4, 8.101], [2.549, 3.815, 8.109], [5.102, 1.299, 8.115], [2.531, 1.274, 8.146], [3.848, 3.938, 8.924], [1.283, 6.307, 8.945], [3.829, 1.209, 9.007], [3.86, 6.382, 9.019], [1.244, 1.271, 9.043], [1.281, 3.87, 9.049], [3.922, 7.643, 9.851], [3.914, 5.082, 9.86], [1.327, 5.164, 9.87], [3.278, 2.919, 10.604], [0.808, 2.378, 10.643], [0.64, 7.588, 10.718], [2.664, 5.32, 11.241], [0.118, 4.727, 11.415], [2.895, 0.679, 11.413], [4.295, 2.733, 12.77], [1.771, 2.838, 12.777], [4.195, 6.615, 12.793], [1.567, 6.615, 12.862], [2.966, 4.704, 13.932], [0.42, 0.899, 13.885], [2.973, 0.871, 13.97], [0.41, 4.652, 13.998], [4.245, 2.775, 15.255], [1.685, 6.604, 15.256], [1.696, 2.78, 15.261], [4.246, 6.615, 15.234], [0.408, 4.7, 16.498], [2.966, 0.86, 16.479], [0.412, 0.854, 16.453], [2.966, 4.686, 16.532], [1.682, 2.791, 17.794], [4.237, 6.602, 17.708], [4.253, 2.791, 17.792], [1.699, 6.602, 17.717]]}, "structure_relaxed_in_r2scan": {"lattice_angstrom": [[5.11, 0.0, 0.0], [0.0, 7.665, 0.0], [0.395, -2.029, 29.311]], "species": ["Ta", "Ni", "Ni", "Ta", "Ni", "Ni", "Ni", "Ni", "Ta", "Ta", "Ni", "B", "B", "B", "N", "N", "N", "N", "N", "N", "B", "B", "B", "B", "B", "B", "N", "N", "N", "N", "N", "N", "B", "B", "B", "B", "B", "B", "N", "N", "N", "N", "N", "N", "B", "B", "B", "B", "B", "B", "N", "N", "N", "N", "N", "N", "B", "B", "B", "B", "B", "B", "N", "N", "N", "N", "N", "N", "B", "B", "B", "B", "B", "B", "N", "N", "N", "N", "N", "N", "B", "B", "B", "B", "B", "B", "N", "N", "N", "N", "N", "N", "B", "B", "B", "B", "B", "B", "N", "N", "N", "N", "N", "N", "B", "B", "B", "B", "B", "B", "N", "N", "N", "N", "N", "N", "B", "B", "B", "B", "B", "B", "N", "N", "N", "Ni", "Ni", "Ni", "Ni", "Ta", "Ta", "Ni", "Ni", "Ni", "Ni", "Ta", "Ta", "Ni", "Ni", "Ni", "Ni", "Ni", "Ni", "Ta", "Ta", "Ni", "Ni", "Ni", "Ni", "Ni", "Ni"], "cartesian_positions_angstrom": [[0.005, 2.897, -10.364], [2.557, 3.021, -10.366], [0.004, 6.662, -10.325], [2.558, 6.616, -10.276], [3.73, 0.987, -9.233], [1.381, 0.982, -9.228], [3.864, 4.823, -8.874], [1.249, 4.823, -8.874], [2.554, 2.71, -7.9], [5.106, 7.354, -7.871], [-0.0, 2.578, -7.725], [2.555, 0.157, -7.323], [2.556, 5.127, -7.236], [0.001, 5.027, -7.168], [2.555, 6.44, -6.444], [5.109, 1.205, -6.354], [2.555, 1.274, -6.325], [0.001, 3.85, -6.287], [2.555, 3.949, -6.259], [0.002, 6.251, -6.224], [3.847, 1.277, -5.463], [1.262, 1.276, -5.465], [3.832, 6.382, -5.402], [1.278, 3.839, -5.399], [1.28, 6.386, -5.401], [3.833, 3.842, -5.4], [1.278, 7.661, -4.522], [3.833, 7.66, -4.524], [3.832, 2.553, -4.527], [1.279, 2.549, -4.525], [3.822, 5.119, -4.488], [1.289, 5.12, -4.492], [2.556, 0.001, -3.617], [2.556, 2.549, -3.621], [2.554, 5.107, -3.598], [5.109, -0.001, -3.616], [5.11, 2.554, -3.622], [5.111, 5.119, -3.602], [2.555, 1.278, -2.71], [2.555, 3.832, -2.71], [2.555, 6.387, -2.71], [5.11, 1.278, -2.71], [5.11, 3.832, -2.71], [5.11, 6.387, -2.71], [3.832, 6.387, -1.807], [3.832, 1.278, -1.807], [3.832, 3.832, -1.807], [1.278, 6.387, -1.807], [1.278, 1.278, -1.807], [1.278, 3.832, -1.807], [3.832, 7.665, -0.903], [3.832, 2.555, -0.903], [3.832, 5.11, -0.903], [1.278, 7.665, -0.903], [1.278, 2.555, -0.903], [1.278, 5.11, -0.903], [0.0, 5.11, 0.0], [0.0, 0.0, 0.0], [0.0, 2.555, 0.0], [2.555, 5.11, 0.0], [2.555, 0.0, 0.0], [2.555, 2.555, 0.0], [0.0, 6.387, 0.903], [0.0, 1.278, 0.903], [0.0, 3.832, 0.903], [2.555, 6.387, 0.903], [2.555, 1.278, 0.903], [2.555, 3.832, 0.903], [1.278, 3.832, 1.807], [1.278, 6.387, 1.807], [1.278, 1.278, 1.807], [3.832, 3.832, 1.807], [3.832, 6.387, 1.807], [3.832, 1.278, 1.807], [1.278, 5.11, 2.71], [1.278, 7.665, 2.71], [1.278, 2.555, 2.71], [3.832, 5.11, 2.71], [3.832, 7.665, 2.71], [3.832, 2.555, 2.71], [2.555, 2.552, 3.61], [2.555, 5.112, 3.611], [2.556, -0.004, 3.61], [-0.0, 2.551, 3.612], [-0.001, 5.107, 3.611], [-0.001, -0.004, 3.61], [2.556, 3.831, 4.509], [5.11, 3.829, 4.513], [-0.002, 1.273, 4.514], [2.555, 6.388, 4.52], [2.556, 1.273, 4.51], [5.11, 6.385, 4.516], [1.277, 6.39, 5.416], [1.28, 3.831, 5.41], [3.831, 3.825, 5.415], [3.831, 1.285, 5.418], [3.833, 6.384, 5.418], [1.279, 1.285, 5.412], [1.285, 5.107, 6.313], [3.83, 5.102, 6.321], [3.835, 0.006, 6.314], [1.276, 0.01, 6.313], [3.832, 2.554, 6.332], [1.282, 2.557, 6.317], [0.011, 5.112, 7.201], [2.552, 5.117, 7.22], [5.11, 7.665, 7.217], [0.013, 2.557, 7.224], [2.556, 0.008, 7.215], [2.546, 2.544, 7.235], [0.011, 6.383, 8.103], [0.018, 3.826, 8.12], [2.556, 6.41, 8.118], [2.551, 3.816, 8.129], [5.114, 1.296, 8.137], [2.537, 1.271, 8.153], [3.852, 3.905, 8.963], [1.283, 6.342, 8.975], [3.831, 1.238, 9.047], [3.844, 6.378, 9.042], [1.262, 1.238, 9.05], [1.285, 3.875, 9.07], [3.9, 7.638, 9.851], [3.884, 5.08, 9.878], [1.324, 5.182, 9.896], [3.239, 2.838, 10.594], [0.743, 2.365, 10.616], [0.581, 7.595, 10.774], [2.658, 5.136, 11.32], [0.097, 4.718, 11.405], [2.885, 0.619, 11.421], [4.251, 2.713, 12.752], [1.752, 2.837, 12.725], [4.2, 6.62, 12.79], [1.571, 6.615, 12.825], [2.965, 4.706, 13.925], [0.409, 0.895, 13.863], [2.953, 0.872, 13.971], [0.409, 4.655, 13.99], [4.234, 2.772, 15.231], [1.68, 6.609, 15.237], [1.68, 2.773, 15.222], [4.24, 6.612, 15.227], [0.394, 4.7, 16.48], [2.954, 0.858, 16.453], [0.401, 0.855, 16.43], [2.95, 4.686, 16.502], [1.661, 2.778, 17.757], [4.225, 6.612, 17.703], [4.242, 2.778, 17.76], [1.681, 6.61, 17.708]]}}], "notes_on_the_results": {"notes": ["the search could add or remove atoms at the chemical potentials given, as if from a reservoir, and the interface energy includes what that gained; had the two crystals been their only source, with pure elements left over, the same cells would give 4.14 J/m², or less if those elements reacted in turn"]}, "run_times": ["structure search with the learned potential PET-MAD, 2 runs (104 to 151 atoms): 951 to 1,545 s each on 16 vCPUs (AMD EPYC).", "r²SCAN relaxation in our DFT code, 2 runs (104 to 151 atoms): 160 to 475 s each on 16 vCPUs (AMD EPYC).", "r²SCAN single point in our DFT code (104 atoms): 430 s on 16 vCPUs (AMD EPYC).", "r²SCAN single point in our DFT code (151 atoms): 133 s on 16 vCPUs (AMD EPYC)."]}